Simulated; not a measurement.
{"formula": "CsSmCdTe3", "space_group": "Cmcm", "property": "effective masses", "method": {"name": "r²SCAN+rVV10 without spin–orbit coupling or phonons, as the bare bands' conductivity masses, averaged over each edge's carriers at 300 K", "program": "Our DFT code and BoltzTraP2 26.3.1", "known_error": "We have no test with 4f electrons in the core, and in our tests against HSE06 with spin–orbit coupling, r²SCAN's mean masses were 8% off for the electrons of 12 semiconductors and 13% off for the holes of nine, which were mostly too light."}, "notes": ["A carrier's mass is the harmonic mean over directions.", "The distance to the next band is the least at one k-point, among the states within 0.1 eV of the edge.", "Spin–orbit coupling on its heavy atoms can change the masses markedly.", "Real 4f levels, which are left out, can lie within the gap, and then take the place of a band edge.", "Coordinates of k are in the reciprocal axes of the conventional cell.", "The remaining notes are on the crystal's structure and ground state.", "Sm is calculated as trivalent, with its 4f electrons held in the core, so their moment and levels are left out. Its PAW file is pslibrary's, regenerated with an added f projector that was set by agreement with VASP.", "Sm's empty 4f level may really lie below the conduction band, and narrow the gap.", "The gap in r²SCAN+rVV10 is typically 20 to 30% too narrow, by our tests.", "With spin–orbit coupling a gap in r²SCAN+rVV10 is usually too narrow, so it needn't be nearer the real one than the gap without.", "The ground state's values with spin–orbit coupling are our DFT code's without it, plus the changes that VASP finds in r²SCAN, since our DFT code can't add it with our PAW files that hold 4f electrons in the core."], "caution": "The crystal's structure or ground state is in some doubt; see the notes after the results.", "values": {"electron_mass_mₑ": 0.58, "electron_masses_by_direction_mₑ": {"along a": 0.25, "along c": 1.4, "along b": 2.1}, "electron_density_of_states_mass_mₑ": 0.83, "effective_density_of_conduction_states_at_300_K_per_cm3": 1.9e+19, "conduction_bottom_at": "zone-boundary point k = (0, 1, 0)", "distance_to_the_next_conduction_band_eV": 0.14, "hole_mass_mₑ": 0.5, "hole_masses_by_direction_mₑ": {"along a": 0.21, "along c": 1.3, "along b": 2.0}, "hole_density_of_states_mass_mₑ": 0.75, "effective_density_of_valence_states_at_300_K_per_cm3": 1.6e+19, "valence_top_at": "Γ", "distance_to_the_next_valence_band_eV": 0.06}, "structure": {"cell": {"a": 4.546, "b": 16.725, "c": 11.901}, "sites": [["Cs", "4c", 0, 0.2521, 0.25], ["Sm", "4a", 0, 0, 0], ["Cd", "4c", 0, 0.5403, 0.25], ["Te", "4c", 0, 0.9352, 0.25], ["Te", "8f", 0, 0.3734, 0.5489]], "relaxed_in": "r²SCAN+rVV10", "starting_structure": "a measured one from the Crystallography Open Database"}, "ground_state": {"method": "r²SCAN+rVV10", "program": "our DFT code", "energy_above_hull_meV_per_atom": 0, "magnetic_order_without_4f_moments": "none"}, "notes_on_the_results": {"notes": ["The remaining notes are on the crystal's structure and ground state.", "The ground state's band edges weren't searched for again with spin–orbit coupling, so its gap with that may be too wide."]}, "run_times": {"this_property": ["Our DFT code, r²SCAN+rVV10 single point with band energies, 6 runs (12 atoms, 24 k-points): from 10 s (bands at 28 k-points) to 31 s (bands at 320 k-points) on 16 vCPUs (AMD EPYC), summing to 2.4 min.", "BoltzTraP2, band interpolation and Boltzmann transport (12 atoms, 6 bands, 591 irreducible k-points): 11 s on 4 vCPUs (Intel Xeon).", "Together these used 39 vCPU-minutes."]}}